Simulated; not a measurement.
{"formula": "GaTi4Se4S4", "space_group": "F-43m", "property": "effective masses", "method": {"name": "r²SCAN without spin–orbit coupling or phonons, as the bare bands' conductivity masses, averaged over each edge's carriers at 300 K", "program": "The DFT code and BoltzTraP2 26.3.1", "known_error": "Our tests don't cover masses that fail their checks, or that are from a gap under 0.1 eV."}, "notes": ["The remaining notes are on the crystal's structure and ground state.", "r²SCAN can choose the wrong magnetic order, or give one to a crystal that really has none."], "caution": "Some of these results are doubtful; see the notes after them.", "values": {"electron_mass_mₑ": null, "hole_mass_mₑ": null}, "structure": {"cell": {"a": 10.363}, "sites": [["Ga", "4a", 0, 0, 0], ["Ti", "16e", 0.3925, 0.3925, 0.3925], ["Se", "16e", 0.134, 0.134, 0.134], ["S", "16e", 0.6208, 0.6208, 0.6208]], "relaxed_in": "r²SCAN", "starting_structure": "a calculated one, made by putting other elements into a structure from the Materials Project or the Crystallography Open Database and relaxing it with the learned potential PET-OMat"}, "ground_state": {"method": "r²SCAN", "program": "dft", "energy_above_hull_meV_per_atom": 11, "magnetic_order": "antiferromagnetic"}, "notes_on_the_results": {"notes": ["Carrier masses, by BoltzTraP2 on the DFT code's bands in r²SCAN without spin–orbit coupling, whose gap is 0.08 eV. They are averaged over the carriers in all of a band edge's valleys at 300 K, with one relaxation time, and over magnetic domains. The figures in these notes are only a guide, and aren't given as values.", "Electrons: 1.45 mₑ in all directions. Their density-of-states mass, with all bands and valleys, is 1.60 mₑ. At the edge's own wavevector, the next band of its spin lies 0.17 eV higher. Among the states within 0.1 eV of the edge, that vertical distance falls to about 0.01 eV.", "Holes: 3.20 mₑ in all directions. Their density-of-states mass, with all bands and valleys, is 2.88 mₑ. At the edge's own wavevector, the next band of its spin lies 0.09 eV lower. Among the states within 0.1 eV of the edge, that vertical distance falls to about 0.03 eV.", "The magnetic cell is twice as large as the crystal's primitive cell. That folds the bands, so the next band can be the same one, brought from another wavevector.", "With a gap under 0.1 eV the masses are unsure, since a slight error in the levels could close it, or change a light mass greatly.", "The remaining notes are on the crystal's structure and ground state.", "Calculated moments can open a gap as narrow as this crystal's in one that is really a metal, as r²SCAN's do in TaSe₂, though a real gap may also be wider."]}, "run_times": {"this_property": ["r²SCAN single point with band energies, 5 runs (26 atoms, 216 k-points, spin-polarised): from 51 s (bands at 18 k-points) to 6.7 min (bands at 320 k-points) on 16 vCPUs (AMD EPYC), summing to 15 min.", "BoltzTraP2, band interpolation and Boltzmann transport (26 atoms, 16 bands, 159 irreducible k-points): 4 s on 4 vCPUs (AMD EPYC).", "Together these used 4.1 vCPU-hours."]}}